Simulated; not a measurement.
{"material": "Hf0.5Zr0.5O2 with Si on 6.25% of the cation sites, as a (111) film at +2% biaxial strain", "wanted": "its permittivity, stiffness and piezoelectric constants", "series": ["Hf0.5Zr0.5O2 with 2 Si on cation sites, in a cell of 32 formula units, as a (111) film: the strain changes", "Fluorite oxides with 2 Si on cation sites, in a cell of 32 formula units, as a (111) film at +2% strain: the host changes", "Hf0.5Zr0.5O2 with 2 X on cation sites, in a cell of 32 formula units, as a (111) film at +2% strain: the element X changes", "Hf0.5Zr0.5O2 with n Si on cation sites, in a cell of 32 formula units, as a (111) film at +2% strain: the number n changes"], "method": "Plane-wave PAW DFT in our DFT code, at 0 K, in a neutral periodic cell of 32 formula units, Hf15Zr15Si2O64, with a smooth cutoff centred at 570 eV (510 in HSE06). Structures were searched with the learned potential PET-MAD, and relaxed on the forces of r²SCAN+rVV10. The cations are in one fixed quasi-random arrangement. The search for the tetragonal phase leans against forms in which Hf and Zr lose their eighth bond, so such a form can lie lower. The film is a bulk cell with no surfaces, whose plane is held at this strain from the same composition's stress-free polar phase (positive is tensile). It can stretch and shear out of that plane. The other phases are clamped to that plane, each in the lowest of the orientations that fit it best. One that wasn't found may last in an orientation that fits less well. Values in r²SCAN, PBEsol and LDA are each relaxed again in that functional, on its own lattice. Gaps are between the last filled and the first empty level on four k-points that include Γ, after a search for lower electronic states, and HSE06's are on the r²SCAN+rVV10 structures. Optical permittivities and Born charges are by perturbation theory, on k-points that our DFT code refines. The ions' harmonic response, the stiffness and the Berry phases are by finite differences on the k-point (¼, ¼, ¼).", "definitions": "Permittivities are relative and at fixed strain, stiffnesses are at fixed field, and piezoelectric constants are the proper ones. All are those of one domain, with no part from moving walls, hopping defects or a change of phase. Axes 1, 2 and 3 are x, y and z, which lie along or near each cell's a, b and c. In the polar phase a is the long axis, and c points along the polarisation as counted from the fluorite structure. The tetragonal phase has a cell like the fluorite's, and its fourfold axis is that of its largest shift, which is usually a. d33f is along the normal of the film, with the plane across it clamped. A mean is a third of the trace. Stiffnesses are the slopes of the stress in the strained state, and C13 is that of σ3. The effective polar frequency is that at which one vibration with all the Born charges' strength would give the ions' part of the permittivity. The shifts are means along axis 3, for a field or a strain along it, and linearity is tested only there. Coordinations are Hoppe's effective ones.", "known_errors": ["Mean errors of r²SCAN+rVV10 against measurements at room temperature, with marks that were set beforehand: monoclinic and polar fluorites' static permittivity, 17% on 4 values (mark 25%); bulk yttria-stabilised zirconia's static permittivity, 21% on 4 values (mark 20%) and 44% on 1 change with doping, which misses; doped tetragonal and cubic films' static permittivity, 41% on 6 values (mark 25%), which misses; yttria-stabilised zirconia's optical permittivity, 9% on 1 value (mark 10%).", "For HfO2 and its alloys alone, the sizes were off by these amounts: static permittivity −31 to +145% (8 values).", "For ZrO2 and its alloys alone, the sizes were off by these amounts: static permittivity −11 to +27% (6 values); optical permittivity +9% (1 value).", "Laboratories differ by up to about half on these permittivities. Stiffnesses, piezoelectric constants, strained films and uncompensated vacancies weren't checked against measurements.", "Against denser k-meshes, in one or two doped cells, the semilocal permittivities, stiffnesses and e33 moved by 0.2% at most, and the shears' e by under 2%, but the one k-point splits tetragonal HfO2's two equal principal values by up to 6%.", "In 16 polar cells VASP, along our DFT code's patterns of shifts, differed on average by 2.9% in the ions' part of ε33, 3.7% in e33 and 0.6% in C33.", "In 3 doped hafnias, the standard deviation between two or three quasi-random arrangements was 0 to 2% in the monoclinic phase's mean static permittivity, 1 to 5% in the polar one's, 18 to 39% in the tetragonal one's and 7 to 43% in e33.", "In 5 doped zirconias, the standard deviation between two or three quasi-random arrangements was 0 to 1% in the monoclinic phase's mean static permittivity, 1 to 10% in the polar one's, 2 to 7% in the tetragonal one's and 3 to 32% in e33."], "doubts": ["Some of these results are doubtful; see the notes after them."], "phases": {"polar orthorhombic (Pca2₁)": {"not_found": "It distorted past our own limits for counting it as that phase, or changed its variant. It ended 0.29 Å rms from the pure polar phase, with 4 atoms over 0.7 Å from its sites, and 31% of the way to the Pbcn phase."}, "tetragonal (P4₂/nmc)": {"orientation": "It has its fourfold axis at about 55° to the film's normal.", "mean_static_permittivity": {"r²SCAN+rVV10": 28.2, "r²SCAN": 28.8, "PBEsol": 29.6, "LDA": 28.3}, "static_permittivity_normal_to_the_film": {"r²SCAN+rVV10": 25.3, "r²SCAN": 26.0, "PBEsol": 26.4, "LDA": 24.4}, "static_permittivity's_principal_values": {"r²SCAN+rVV10": [21.3, 28.1, 35.0], "r²SCAN": [21.6, 28.9, 36.0], "PBEsol": [22.6, 29.6, 36.6], "LDA": [21.8, 28.0, 35.1]}, "mean_optical_permittivity": {"r²SCAN+rVV10": 4.76, "r²SCAN": 4.74, "PBEsol": 5.18, "LDA": 5.19}, "gap_eV": {"r²SCAN+rVV10": 4.62, "r²SCAN": 4.63, "PBEsol": 4.11, "LDA": 4.11, "HSE06": 5.79}, "lattice_constants_A": {"r²SCAN+rVV10": [5.217, 5.048, 5.136], "r²SCAN": [5.236, 5.059, 5.149], "PBEsol": [5.201, 5.042, 5.132], "LDA": [5.147, 5.004, 5.091]}, "share_of_Hf_and_Zr_with_eight_bonds_of_those_that_vacancies_allow": {"r²SCAN+rVV10": 0.3, "r²SCAN": 0.27, "PBEsol": 0.3, "LDA": 0.3}, "what_explains_them_in_r²SCAN+rVV10": {"angles_deg": [90.9, 92.2, 92.9], "volume_per_cation_site_A3": 33.74, "density_g_per_cm3": 7.883, "by_element": {"Si": {"coordination": 4.0, "bond_A": 1.665, "bader_charge_e": 3.31, "mean_born_charge_e": 3.8, "shift_against_O_pm_per_MV_per_cm": 0.31}, "Hf": {"coordination": 6.2, "bond_A": 2.113, "bader_charge_e": 2.73, "mean_born_charge_e": 5.21, "shift_against_O_pm_per_MV_per_cm": 1.13}, "Zr": {"coordination": 6.6, "bond_A": 2.149, "bader_charge_e": 2.7, "mean_born_charge_e": 5.32, "shift_against_O_pm_per_MV_per_cm": 1.2}, "O": {"coordination": 3.0, "bond_A": 2.071, "bader_charge_e": -1.38, "mean_born_charge_e": -2.59}}, "mean_stress_in_the_plane_GPa": 2.3, "anions'_mean_tetragonal_shift_along_a_b_c_A": [0.33, 0.01, 0.08], "effective_polar_frequency_per_cm": 268, "ions'_part_of_the_permittivity_33": {"linear": 26.8, "between fields of ±1 MV/cm": 26.9}}}, "monoclinic (P2₁/c)": {"orientation": "It has its long axis (when stress-free) at about 55° to the film's normal, its twofold axis at about 55° to the film's normal and the normal within its obtuse angle.", "mean_static_permittivity": {"r²SCAN+rVV10": 19.3, "r²SCAN": 19.7, "PBEsol": 20.3, "LDA": 19.4}, "static_permittivity_normal_to_the_film": {"r²SCAN+rVV10": 19.8, "r²SCAN": 20.1, "PBEsol": 21.0, "LDA": 20.0}, "static_permittivity's_principal_values": {"r²SCAN+rVV10": [16.0, 20.4, 21.4], "r²SCAN": [16.1, 20.9, 22.0], "PBEsol": [16.7, 21.8, 22.5], "LDA": [16.1, 20.7, 21.4]}, "mean_optical_permittivity": {"r²SCAN+rVV10": 4.77, "r²SCAN": 4.73, "PBEsol": 5.18, "LDA": 5.2}, "gap_eV": {"r²SCAN+rVV10": 4.32, "r²SCAN": 4.32, "PBEsol": 3.78, "LDA": 3.7, "HSE06": 5.46}, "lattice_constants_A": {"r²SCAN+rVV10": [5.167, 5.263, 4.958], "r²SCAN": [5.198, 5.269, 4.974], "PBEsol": [5.157, 5.26, 4.948], "LDA": [5.088, 5.223, 4.903]}, "what_explains_them_in_r²SCAN+rVV10": {"angles_deg": [90.5, 94.9, 91.1], "volume_per_cation_site_A3": 33.58, "density_g_per_cm3": 7.921, "by_element": {"Si": {"coordination": 4.8, "bond_A": 1.758, "bader_charge_e": 3.28, "mean_born_charge_e": 4.16, "shift_against_O_pm_per_MV_per_cm": 0.38}, "Hf": {"coordination": 6.6, "bond_A": 2.125, "bader_charge_e": 2.72, "mean_born_charge_e": 5.16, "shift_against_O_pm_per_MV_per_cm": 0.59}, "Zr": {"coordination": 6.6, "bond_A": 2.132, "bader_charge_e": 2.68, "mean_born_charge_e": 5.26, "shift_against_O_pm_per_MV_per_cm": 0.6}, "O": {"coordination": 3.1, "bond_A": 2.084, "bader_charge_e": -1.37, "mean_born_charge_e": -2.57}}, "mean_stress_in_the_plane_GPa": -0.9, "effective_polar_frequency_per_cm": 344, "ions'_part_of_the_permittivity_33": {"linear": 15.9, "between fields of ±1 MV/cm": 15.9}}}}, "changes": {"from": "Hf0.5Zr0.5O2 with Si on 6.25% of the cation sites, as a (111) film at 0% biaxial strain", "the tetragonal phase's static permittivity normal to the film, with its fourfold axis at about 55° to the film's normal": {"r²SCAN+rVV10": -9.9, "r²SCAN": -11.0, "PBEsol": -9.3, "LDA": -9.0, "methods_agree_on_the_sign": "yes", "note": "In at least one method the other case's tetragonal cell is far from its pure phase."}}, "r²SCAN+rVV10_structure_of_the_tetragonal_phase": {"cell_A": [[10.432, -0.157, -0.022], [-0.367, 10.09, -0.022], [-0.367, -0.157, 10.264]], "fractional_positions": {"Si": "0.0038 0.9961 0.0159; 0.2466 0.5014 0.2345", "Hf": "0.0235 0.0091 0.5051; 0.9902 0.2507 0.7342; 0.0029 0.5207 0.4977; 0.9825 0.7768 0.2707; 0.2573 0.2504 0.5125; 0.2597 0.7392 0.4749; 0.4809 0.2637 0.2684; 0.4835 0.2634 0.7715; 0.5222 0.4965 0.0133; 0.5170 0.4943 0.5186; 0.5045 0.7411 0.2492; 0.7332 0.0065 0.7286; 0.7690 0.2356 0.9795; 0.7640 0.2376 0.4778; 0.7446 0.7595 0.9975", "Zr": "0.0091 0.2573 0.2437; 0.9936 0.5063 0.0156; 0.9921 0.7591 0.7720; 0.2549 0.9931 0.2346; 0.2478 0.9820 0.7503; 0.2399 0.2430 0.0063; 0.2261 0.4911 0.7441; 0.2668 0.7228 0.9804; 0.4949 0.0076 0.9916; 0.4882 0.0092 0.4941; 0.5094 0.7411 0.7474; 0.7323 0.0025 0.2354; 0.7560 0.4935 0.2578; 0.7602 0.4917 0.7549; 0.7390 0.7607 0.5002", "O": "0.1659 0.1513 0.1719; 0.0971 0.1669 0.4079; 0.1478 0.1295 0.6502; 0.1022 0.0841 0.9256; 0.0828 0.3475 0.0778; 0.1498 0.4132 0.3268; 0.0992 0.3728 0.5968; 0.1504 0.3315 0.8404; 0.1749 0.5944 0.1216; 0.0899 0.6569 0.3838; 0.1641 0.6240 0.6116; 0.1040 0.6026 0.8776; 0.0749 0.9017 0.1291; 0.1446 0.8966 0.3738; 0.0833 0.8801 0.6380; 0.1618 0.8427 0.8639; 0.4038 0.1376 0.1220; 0.3460 0.1191 0.3793; 0.4002 0.1439 0.6209; 0.3482 0.1224 0.8741; 0.3352 0.3943 0.1581; 0.3987 0.3636 0.4123; 0.3553 0.3875 0.6494; 0.3959 0.3694 0.9118; 0.4238 0.6463 0.0856; 0.3338 0.6140 0.3247; 0.4152 0.6502 0.5792; 0.3554 0.6239 0.8356; 0.3325 0.8876 0.0917; 0.3944 0.8648 0.3537; 0.3315 0.8963 0.5937; 0.4078 0.8753 0.8508; 0.6585 0.1163 0.0909; 0.5961 0.1250 0.3478; 0.6485 0.1187 0.5897; 0.5997 0.1226 0.8477; 0.5913 0.3838 0.1589; 0.6512 0.3797 0.4020; 0.5990 0.3833 0.6603; 0.6529 0.3757 0.9029; 0.6667 0.6238 0.1295; 0.5942 0.6222 0.3777; 0.6603 0.6245 0.6316; 0.6062 0.6240 0.8789; 0.5851 0.8735 0.1156; 0.6417 0.8757 0.3679; 0.5887 0.8765 0.6152; 0.6565 0.8779 0.8680; 0.9137 0.1019 0.0924; 0.8522 0.1369 0.3357; 0.8927 0.1110 0.5977; 0.8526 0.1348 0.8367; 0.8451 0.3614 0.1273; 0.9027 0.3817 0.3761; 0.8464 0.3543 0.6295; 0.9021 0.3800 0.8701; 0.9199 0.6107 0.1608; 0.8447 0.6293 0.3979; 0.9168 0.6009 0.6543; 0.8540 0.6331 0.8960; 0.8269 0.8489 0.1628; 0.8926 0.8825 0.4093; 0.8334 0.8496 0.6669; 0.9166 0.8844 0.9249"}}, "notes_on_the_results": {"doubts": ["In every method the tetragonal cell has distorted with the cell's own period, and only 27 to 30% of the Hf and Zr that could have eight bonds keep them. That can halve its permittivity."]}, "run_times": ["one phase's search with PET-MAD, and its r²SCAN+rVV10 relaxations in our DFT code, 3 runs (96 atoms): 593 to 823 s each on 4 vCPUs (AMD EPYC).", "one phase's search with PET-MAD, and its r²SCAN+rVV10 relaxations in our DFT code, 3 runs (96 atoms): 344 to 672 s each on 8 vCPUs (AMD EPYC).", "one phase's r²SCAN+rVV10 relaxations in our DFT code as a clamped film, with starts and steps from PET-MAD, 3 runs (96 atoms): 298 to 1,101 s each on 8 vCPUs (Intel Xeon).", "r²SCAN+rVV10 relaxations and responses to fields and strains, for 2 phases, in our DFT code (96 atoms): 2,167 s on 16 vCPUs (AMD EPYC).", "the phases relaxed again in r²SCAN, in our DFT code, with steps from PET-MAD (96 atoms): 243 s on 8 vCPUs (Intel Xeon).", "r²SCAN relaxations and responses to fields and strains, for 2 phases, in our DFT code (96 atoms): 792 s on 16 vCPUs (AMD EPYC).", "the phases relaxed again in PBEsol, in our DFT code, with steps from PET-MAD (96 atoms): 159 s on 8 vCPUs (AMD EPYC 9755).", "PBEsol relaxations and responses to fields and strains, for 2 phases, in our DFT code (96 atoms): 1,286 s on 16 vCPUs (Intel Xeon).", "the phases relaxed again in LDA, in our DFT code, with steps from PET-MAD (96 atoms): 418 s on 8 vCPUs (Intel Xeon).", "LDA relaxations and responses to fields and strains, for 2 phases, in our DFT code (96 atoms): 600 s on 16 vCPUs (Intel Xeon).", "HSE06 single points in our DFT code, with a search for lower electronic states (96 atoms): 1,537 s on 16 vCPUs (Intel Xeon)."]}